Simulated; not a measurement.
{"formula": "C7H9CuMo3N5O10", "space_group": "P2_1/m", "property": "orbital make-up of the electronic states", "method": {"name": "r²SCAN+rVV10, with Löwdin's projections of the states", "program": "our DFT code", "known_error": "In our tests on 61 crystals, our DFT code and VASP agreed within 0.05 eV on a centre and 1 point on a share nine times in ten, but another choice of orbitals often changes a share by 10 to 60% of itself, and typically moves a centre by 0.1 eV, or by 0.3 for an early metal's d and 0.7 for a metal's p."}, "notes": ["Our DFT code projects the states on free atoms' orbitals, made orthogonal by Löwdin's method, and our own script averages over energy, so counts and shares are approximate.", "A shell's centre is the mean energy of the middle 80% of its filled states, over all its element's atoms, and its marks are the means around their 10% and 90% points. Its count includes its share of the bonds, so a formally empty shell has one too.", "Energies are from the valence-band top, and states are counted down to −12 eV. A shell may have gaps between its marks, so its centre is a mean and needn't be a level. Weight in a distant band can pull a mark far out, and the centre too.", "The shares of the highest filled and the lowest empty state are means over any states that are degenerate with them. Those within 0.3 eV can differ, since a flatter band nearby can outweigh that state.", "The rest of the states lies in shells that aren't named, such as most elements' outer s, or in no orbital, as between the atoms. Most metals' empty p shells aren't projected on, so their neighbours' counts and shares take in part of that weight.", "The remaining notes are on the crystal's structure and ground state.", "r²SCAN binds monovalent Cu in oxides too weakly against divalent Cu and the metal, by about 0.1 eV for each Cu atom in our test against measurement. So it makes Cu₂O unstable against CuO and Cu, though the real one is stable.", "Without a U, the gap in r²SCAN+rVV10 of a compound with moments on an open d shell can be several times too narrow.", "r²SCAN+rVV10 can choose the wrong magnetic order, or give one to a crystal that really has none."], "caution": "Some of these results are doubtful; see the notes after them.", "values": {"filled_shells": {"Cu 3d": {"electrons_per_atom": 9.2, "centre_eV": -2.22, "lower_mark_eV": -4.8, "upper_mark_eV": -0.6}, "Mo 4d": {"electrons_per_atom": 3.4, "centre_eV": -4.71, "lower_mark_eV": -6.4, "upper_mark_eV": -2.9}, "C 2p": {"electrons_per_atom": 2.7, "centre_eV": -4.69, "lower_mark_eV": -9.3, "upper_mark_eV": -0.8}, "O 2p": {"electrons_per_atom": 4.7, "centre_eV": -3.08, "lower_mark_eV": -5.7, "upper_mark_eV": -1.2}, "N 2p": {"electrons_per_atom": 3.4, "centre_eV": -5.14, "lower_mark_eV": -10.5, "upper_mark_eV": -0.8}, "H 1s": {"electrons_per_atom": 0.6, "centre_eV": -5.19, "lower_mark_eV": -9.5, "upper_mark_eV": -2.7}}, "shares_within_0.3_eV_of_the_valence_band_top_percent": {"C 2p": 38, "N 2p": 32, "Cu 3d": 14, "O 2p": 8, "H 1s": 5, "Mo 4d": 1, "the rest": 3}, "shares_within_0.3_eV_of_the_conduction_band_bottom_percent": {"Cu 3d": 53, "Mo 4d": 14, "O 2p": 13, "N 2p": 9, "C 2p": 1, "the rest": 10}, "shares_of_the_highest_filled_state_percent": {"N 2p": 46, "C 2p": 44, "H 1s": 8, "O 2p": 1, "the rest": 1}, "shares_of_the_lowest_empty_state_percent": {"Cu 3d": 50, "Mo 4d": 18, "O 2p": 12, "N 2p": 8, "C 2p": 1, "the rest": 10}}, "structure": {"cell": {"a": 8.745, "b": 7.525, "c": 11.353, "beta": 90.74}, "sites": [["Cu", "2a", 0, 0, 0], ["Mo", "2e", 0.3284, 0.25, 0.8787], ["Mo", "4f", 0.3758, 0.0021, 0.1239], ["C", "2e", 0.0234, 0.25, 0.5038], ["C", "2e", 0.1846, 0.25, 0.4652], ["C", "2e", 0.5986, 0.25, 0.481], ["C", "2e", 0.7653, 0.25, 0.505], ["C", "2e", 0.8911, 0.25, 0.4318], ["C", "4f", 0.0913, 0.606, 0.7637], ["O", "2e", 0.1357, 0.25, 0.9191], ["O", "2e", 0.3279, 0.25, 0.7292], ["O", "2e", 0.3826, 0.25, 0.0827], ["O", "2e", 0.5799, 0.25, 0.8899], ["O", "4f", 0.1795, 0.5346, 0.0983], ["O", "4f", 0.3918, 0.0213, 0.2719], ["O", "4f", 0.3922, 0.0125, 0.9166], ["N", "2e", 0.8278, 0.25, 0.6138], ["N", "2e", 0.8934, 0.25, 0.3071], ["N", "2e", 0.9829, 0.25, 0.6164], ["N", "4f", 0.0701, 0.6595, 0.8721], ["H", "2e", 0.261, 0.25, 0.5415], ["H", "2e", 0.5357, 0.25, 0.5633], ["H", "2e", 0.77, 0.25, 0.6901], ["H", "4f", 0.0905, 0.0301, 0.7323], ["H", "4f", 0.2097, 0.1335, 0.4112], ["H", "4f", 0.4354, 0.6333, 0.5704]], "relaxed_in": "r²SCAN+rVV10", "starting_structure": "a measured one from the Crystallography Open Database"}, "ground_state": {"method": "r²SCAN+rVV10", "program": "our DFT code", "energy_above_hull_meV_per_atom": 190, "magnetic_order": "antiferromagnetic"}, "notes_on_the_results": {"notes": ["What a shell has below the lowest energy that is counted, as in the 2s bands of N, O and F, is left out, so its count can be short. That limit may run through a band here, so the marks and centres of N 2p may depend on it."]}, "run_times": {"this_property": ["Our DFT code, r²SCAN+rVV10 single point with density of states (70 atoms, 36 k-points, 280-point k-mesh for the density of states, spin-polarised): 10 min on 16 vCPUs (AMD EPYC)."]}}